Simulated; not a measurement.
{"title": "On HfF₄(-111), one Hf atom takes 2 H in exchange for the surface's halide", "sort": "ligand exchange", "process": "A model of a step in thermal atomic layer etching. Materials and reagents are varied systematically, so this pair needn't be a known or workable etch.", "surface": "HfF₄(-111). The reacting atom is one of the top Hf atoms, chosen for its low coordination. It starts with 6 F as neighbours, of which 2 F are terminal.", "notation": "Each energy is that of its equation's right side less the left, so it's negative where energy is released. What isn't in square brackets is a gas.", "series": [{"series": "On fluorides and fluorinated surfaces, a metal atom takes 2 H in exchange for the surface's halide", "what_changes": "the surface", "here": "HfF₄(-111)"}, {"series": "On surfaces of HfF₄, a metal atom takes 2 H in exchange for the surface's halide", "what_changes": "the face or the site", "here": "HfF₄(-111)"}, {"series": "On HfF₄(-111), one Hf atom takes 2 of an anionic ligand in exchange for the surface's halide", "what_changes": "the ligand", "here": "H"}, {"series": "On HfF₄(-111), one Hf atom takes one H after another", "what_changes": "their number", "here": 2}], "method": {"slab": "The slab was cut from the crystal, at r²SCAN+rVV10's lattice, as a stoichiometric and nonpolar one whose ending the learned potential PET-MAD chose. Both its sides were relaxed in r²SCAN+rVV10 before its lowest atoms were held. For this record DFT relaxed all but the 69 held atoms of the slab's 195 (Hf₃₉F₁₅₆), in a periodic cell of 12.51 by 15.25 Å at 111° (1.78 nm²) that is 35 Å high.", "dft": "Plane-wave PAW DFT in our DFT code, with a cutoff of 570 eV (around which the plane waves fade out), the Γ point alone, Gaussian smearing of 0.02 eV and a dipole correction. Each gas is one molecule in a box, at the same cutoff. Structures were converged on r²SCAN+rVV10's own forces, to 0.03 eV/Å unless a doubt says otherwise, by our optimiser, in which a learned potential only chooses the next point. Each energy is then a single point with a search for lower electronic states, magnetic ones included. The values in HSE06-D3(BJ), rev-vdW-DF2, RPBE and ωB97M-V are such single points on r²SCAN+rVV10's structures, and not those methods' own minima or saddles. RPBE has no dispersion term, so can put a state that dispersion binds, as it does a large adsorbed molecule, far too high.", "search": "Each changed surface was searched with the potential PET-MAD-S 1.6, learned from r²SCAN without spin, with D3(BJ) added, in 144 to 480 relaxations from random starts, short hot dynamics, ligands placed anew and hops of anions. Only forms in which every ligand is whole and bonded to the reacting atom, and no other metal atom has moved by over 1.6 Å, were counted. Those counts include a deeper search, from new starts and with more moves of anions, for the surface with 2 H on its Hf atom and 2 F fewer and the surface without its Hf atom and 4 F. The vacancy was also searched without the limit on moves, which gained 0.1 eV at most. Molecules' shapes and spins were searched with the learned potential OrbMol-v2. DFT relaxed the lowest one or few of each, and its own lowest is given. A lower form may exist.", "crystal": "The bulk crystal is HfF₄ in the space group C2/c, relaxed in r²SCAN+rVV10, with a 3×3×4 mesh of k-points."}, "known_errors": ["This sort missed our check against the temperatures at which chlorosilanes and TiCl₄ begin to etch fluoride powders, which tests only an order. Over 17 cases, the energy of an atom's whole removal from one flat face in r²SCAN+rVV10 put 28 of 38 like pairs (74%) in the measured order, where the mark was 75% and chance gives 50%. Those cases rest on seven slabs, and no other ligand or sort of surface was tested.", "A search with twice the effort and another seed led DFT to a form of one of the changed surfaces over 0.1 eV lower in 11 of 46 repeated cases (by up to 1.33 eV). Those repeats were made without any deeper search. On halides, slabs with 1.5 to 2.1 times the atoms changed 12 cases' energies by 0.076 eV on average (2.1% of their mean size), and by at most 0.22. VASP, on the same structures and where it found the same total moments, changed 26 cases' energies by 0.035 eV on average (1.3% of their mean size), and by at most 0.18. A finer k-mesh changed 24 cases' energies by 0.007 eV on average (0.2% of their mean size), and by at most 0.08.", "With two or more ligands on the atom, one search alone can miss a far lower form. ", "Molecules and crystals passed our check of the changes between like cases, against measured or tabulated enthalpies, which include the vibrations that these energies lack. r²SCAN+rVV10's mean errors, with their shares of the enthalpies' mean size, were 0.17 eV (5%) for 19 sublimations of halides, 0.10 eV (9%) for 13 gaseous dimers and adducts, 0.31 eV (33%) for 9 gas reactions that each exchange two to four F for Cl (half of it from InF₃ alone) and 0.33 eV (35%) for 4 reactions that form gaseous acetylacetonates. In the first two groups its values mostly lie above the enthalpies. On r²SCAN+rVV10's structures the four shares were 4, 8, 50 and 52% in HSE06-D3(BJ); 11, 10, 39 and 46% in rev-vdW-DF2; 43, 42, 41 and 53% in RPBE; 4, 5, 35 and 24% in ωB97M-V.", "Energies are electronic ones, extrapolated to no smearing, with no zero-point, thermal or entropy terms and no spin–orbit coupling. They hold for this slab and coverage, and the slab's size wasn't varied for this case.", "These are differences between minima. No barrier was calculated, nor any decomposition of the ligands, and each gas is the one written molecule, though some would condense or form larger ones."], "values": [{"quantity": "energy to take up the last ligand from its acid", "definition": "[the surface with 1 H on its Hf atom and 1 F fewer] + H₂ → [the surface with 2 H on its Hf atom and 2 F fewer] + HF", "eV": {"r²SCAN+rVV10": 2.16, "HSE06-D3(BJ)": 1.99, "rev-vdW-DF2": 2.09, "RPBE": 2.03, "ωB97M-V": 2.11}, "agreement": "The 4 methods with dispersion agree on the sign, and span 0.17 eV, or 8% of r²SCAN+rVV10's value. RPBE, without dispersion, has the same sign as r²SCAN+rVV10."}, {"quantity": "energy for the atom to leave with its ligands", "definition": "[the surface with 2 H on its Hf atom and 2 F fewer] → [the surface without its Hf atom and 4 F] + HfH₂F₂", "eV": {"r²SCAN+rVV10": 3.18, "HSE06-D3(BJ)": 3.07, "rev-vdW-DF2": 2.7, "RPBE": 1.61, "ωB97M-V": 3.0}, "agreement": "The 4 methods with dispersion agree on the sign, and span 0.48 eV, or 15% of r²SCAN+rVV10's value. RPBE, without dispersion, has the same sign as r²SCAN+rVV10."}, {"quantity": "energy for the atom to leave as its plain halide", "definition": "[the starting surface] → [the surface without its Hf atom and 4 F] + HfF₄", "eV": {"r²SCAN+rVV10": 2.96, "HSE06-D3(BJ)": 2.79, "rev-vdW-DF2": 2.35, "RPBE": 1.16, "ωB97M-V": 2.95}, "agreement": "The 4 methods with dispersion agree on the sign, and span 0.61 eV, or 21% of r²SCAN+rVV10's value. RPBE, without dispersion, has the same sign as r²SCAN+rVV10."}, {"quantity": "energy of the whole removal from this site", "definition": "[the starting surface] + 2 H₂ → [the surface without its Hf atom and 4 F] + HfH₂F₂ + 2 HF", "eV": {"r²SCAN+rVV10": 7.47, "HSE06-D3(BJ)": 6.9, "rev-vdW-DF2": 6.73, "RPBE": 5.33, "ωB97M-V": 7.14}, "agreement": "The 4 methods with dispersion agree on the sign, and span 0.74 eV, or 10% of r²SCAN+rVV10's value. RPBE, without dispersion, has the same sign as r²SCAN+rVV10."}, {"quantity": "energy of the whole removal from the bulk crystal", "definition": "[one Hf atom's share of the bulk crystal] + 2 H₂ → HfH₂F₂ + 2 HF", "eV": {"r²SCAN+rVV10": 7.23, "HSE06-D3(BJ)": 6.48, "rev-vdW-DF2": 6.35, "RPBE": 4.65, "ωB97M-V": 6.97}, "agreement": "The 4 methods with dispersion agree on the sign, and span 0.88 eV, or 12% of r²SCAN+rVV10's value. RPBE, without dispersion, has the same sign as r²SCAN+rVV10."}, {"quantity": "energy to take up the last ligand from another reagent", "definition": "[the surface with 1 H on its Hf atom and 1 F fewer] + SiH₄ → [the surface with 2 H on its Hf atom and 2 F fewer] + SiH₃F", "eV": {"r²SCAN+rVV10": 1.01, "HSE06-D3(BJ)": 0.99, "rev-vdW-DF2": 0.99, "RPBE": 1.06, "ωB97M-V": 1.01}, "agreement": "The 4 methods with dispersion agree on the sign, and span 0.02 eV, or 2% of r²SCAN+rVV10's value. RPBE, without dispersion, has the same sign as r²SCAN+rVV10."}, {"quantity": "energy of the whole removal from this site by that reagent", "definition": "[the starting surface] + 2 SiH₄ → [the surface without its Hf atom and 4 F] + HfH₂F₂ + 2 SiH₃F", "eV": {"r²SCAN+rVV10": 5.15, "HSE06-D3(BJ)": 4.9, "rev-vdW-DF2": 4.52, "RPBE": 3.38, "ωB97M-V": 4.94}, "agreement": "The 4 methods with dispersion agree on the sign, and span 0.63 eV, or 12% of r²SCAN+rVV10's value. RPBE, without dispersion, has the same sign as r²SCAN+rVV10."}], "notes": ["In the search for the surface with 1 H on its Hf atom and 1 F fewer, the learned potential met a form 1.93 eV below its own lowest, in which a ligand broke up or bonded to another atom than a metal's, and which DFT didn't calculate. That potential is unreliable where electrons pass to such a metal: it put a hydride on ZrF₄ 2.2 eV lower with its H moved to an F, which in r²SCAN+rVV10 is 2.7 eV higher.", "With 1 H, 1 H lies under the surface, and no way there was calculated. So that state's energy isn't that of binding on top.", "In the search for the surface with 2 H on its Hf atom and 2 F fewer, the learned potential met a form 3.26 eV below its own lowest, in which a ligand broke up or bonded to another atom than a metal's, and which DFT didn't calculate. That potential is unreliable where electrons pass to such a metal: it put a hydride on ZrF₄ 2.2 eV lower with its H moved to an F, which in r²SCAN+rVV10 is 2.7 eV higher.", "With 2 H, a form with a ligand on a neighbouring atom may lie lower.", "With 2 H, 1 H lies under the surface, and no way there was calculated. So that state's energy isn't that of binding on top."], "states": {"about": "All of these are r²SCAN+rVV10's, unless a key names another method. An atom's number is its place in the cell, and a bonded neighbour is any atom within about 1.3 times the sum of the covalent radii. A slab's gap and edges are those of the whole thin slab at its k-points, surface states and underside included, so they aren't the material's own. Where a molecule has no bound empty level, its LUMO is a state of its box. The dipole is the whole cell's, and is positive where its positive end is on top. Numbers differ from state to state. Positions are those of the reacting atom, its ligands and their bonded neighbours, or of the atoms around a vacancy, with the vacuum along +z.", "each": [{"state": "the starting surface", "formula": "Hf₃₉F₁₅₆", "bonded_neighbours_Å": {"Hf13": "F174 1.88, F175 1.88, F153 2.07, F76 2.08, F77 2.09, F82 2.13"}, "bonds_that_tie_it_to_the_surface_Å": {"Hf13": [2.07, 2.08, 2.09, 2.13]}, "bader_charges_e": {"Hf13": 2.89}, "gap_eV": {"r²SCAN+rVV10": 6.02, "HSE06-D3(BJ)": 7.61}, "band_edges_from_the_vacuum_eV": {"r²SCAN+rVV10": {"highest_filled": -10.51, "lowest_empty": -4.49}, "HSE06-D3(BJ)": {"highest_filled": -11.7, "lowest_empty": -4.09}}, "dipole_e_Å": -0.11, "positions_Å": "Hf13 6.33 10.29 19.48; F76 5.63 12.05 18.63; F77 7.32 10.35 17.64; F82 4.81 9.64 18.13; F153 6.89 8.31 19.21; F174 7.81 11.00 20.38; F175 5.08 10.06 20.86"}, {"state": "the surface with 1 H on its Hf atom and 1 F fewer", "formula": "Hf₃₉HF₁₅₅", "other_starts_relaxed_by_dft_lie_higher_by_eV": [0.27, 0.27], "bonded_neighbours_Å": {"Hf13": "F174 1.88, F175 1.89, F71 2.05, F76 2.05, F82 2.13, H195 1.96"}, "bonds_that_tie_it_to_the_surface_Å": {"Hf13": [2.05, 2.05, 2.13]}, "ligands'_bonds_to_metal_atoms_Å": ["H: H195–Hf11 1.88, H195–Hf13 1.96"], "rise_from_its_starting_place_Å": -0.17, "bader_charges_e": {"Hf13": 2.82, "H195": -0.57}, "gap_eV": {"r²SCAN+rVV10": 4.98, "HSE06-D3(BJ)": 6.19}, "dipole_e_Å": -0.11}, {"state": "the surface with 2 H on its Hf atom and 2 F fewer", "formula": "Hf₃₉H₂F₁₅₄", "other_starts_relaxed_by_dft_lie_higher_by_eV": [0.03, 0.16, 0.21, 0.21, 0.23], "bonded_neighbours_Å": {"Hf13": "F178 1.88, F173 1.89, F76 2.09, F172 2.12, F151 2.22, H194 1.92, H195 2.18"}, "bonds_that_tie_it_to_the_surface_Å": {"Hf13": [2.09, 2.12, 2.22]}, "ligands'_bonds_to_metal_atoms_Å": ["H: H194–Hf13 1.92, H194–Hf33 1.85", "H: H195–Hf9 2.00, H195–Hf13 2.18"], "rise_from_its_starting_place_Å": -0.33, "bader_charges_e": {"Hf13": 2.76, "H194": -0.53, "H195": -0.56, "sum over the ligands": -1.09}, "gap_eV": {"r²SCAN+rVV10": 4.42, "HSE06-D3(BJ)": 5.52}, "band_edges_from_the_vacuum_eV": {"r²SCAN+rVV10": {"highest_filled": -8.96, "lowest_empty": -4.54}, "HSE06-D3(BJ)": {"highest_filled": -9.66, "lowest_empty": -4.14}}, "dipole_e_Å": -0.14, "positions_Å": "Hf9 4.86 13.02 17.03; Hf13 5.82 10.41 19.14; Hf33 4.11 8.71 16.55; F76 7.29 10.75 17.69; F151 6.83 8.45 18.86; F172 5.62 12.50 18.88; F173 4.16 10.52 20.05; F178 6.96 10.53 20.64; H194 4.75 9.09 18.24; H195 4.85 11.04 17.30"}, {"state": "H₂", "formula": "H₂", "bonded_neighbours_Å": {"H1": "H2 0.74"}, "bader_charges_e": {"H1": 0.0, "H2": 0.0}}, {"state": "HF", "formula": "HF", "bonded_neighbours_Å": {"H1": "F2 0.92"}, "bader_charges_e": {"H1": 0.72, "F2": -0.72}}, {"state": "the surface without its Hf atom and 4 F", "formula": "Hf₃₈F₁₅₂", "other_starts_relaxed_by_dft_lie_higher_by_eV": [0.0, 0.03, 0.03, 0.12], "bonded_neighbours_Å": {"F170": "Hf32 2.03, Hf9 2.42", "F75": "Hf35 2.17, Hf11 2.18", "Hf9": "8 F at 1.87 to 2.57", "Hf35": "F174 1.87, F149 2.04, F161 2.04, F155 2.13, F139 2.15, F75 2.17, F152 2.21", "Hf32": "F170 2.03, F152 2.04, F79 2.04, F80 2.07, F73 2.10, F154 2.11, F142 2.14", "F149": "Hf35 2.04, Hf20 2.21", "Hf20": "8 F at 1.90 to 2.27"}, "gap_eV": {"r²SCAN+rVV10": 6.05, "HSE06-D3(BJ)": 7.62}, "dipole_e_Å": 0.03, "positions_Å": "Hf9 4.80 12.93 17.19; Hf20 10.87 8.55 17.15; Hf32 4.08 8.89 16.50; Hf35 7.25 6.85 17.81; F75 7.18 8.93 17.17; F149 9.14 7.55 18.10; F170 4.79 10.53 17.47"}, {"state": "HfH₂F₂", "formula": "HfH₂F₂", "bonded_neighbours_Å": {"Hf1": "H3 1.83, H2 1.83, F4 1.87, F5 1.87"}, "bader_charges_e": {"Hf1": 2.47, "H2": -0.55, "H3": -0.55, "F4": -0.69, "F5": -0.69}, "homo_lumo_gap_eV": {"r²SCAN+rVV10": 5.05, "HSE06-D3(BJ)": 5.98}, "positions_Å": "Hf1 8.06 8.18 8.09; H2 7.52 9.38 6.81; H3 6.65 7.70 9.14; F4 9.35 9.01 9.17; F5 8.71 6.65 7.23"}, {"state": "HfF₄", "formula": "HfF₄", "bonded_neighbours_Å": {"Hf1": "F5 1.89, F2 1.89, F4 1.89, F3 1.89"}, "bader_charges_e": {"Hf1": 2.78, "F5": -0.69}}, {"state": "SiH₄", "formula": "SiH₄", "bonded_neighbours_Å": {"Si1": "H2 1.48, H4 1.48, H3 1.48, H5 1.48"}, "bader_charges_e": {"Si1": 2.77, "H5": -0.69}}, {"state": "SiH₃F", "formula": "SiH₃F", "bonded_neighbours_Å": {"Si1": "H3 1.48, H2 1.48, H4 1.48, F5 1.60"}, "bader_charges_e": {"Si1": 2.96, "H4": -0.7, "F5": -0.87}}]}, "run_times": ["r²SCAN+rVV10 relaxation in our DFT code, with the learned potential PET-MAD choosing the steps, 20 runs (190 to 195 atoms): 114 to 1,067 s each on 16 vCPUs (AMD EPYC, Intel Xeon, Intel Xeon Platinum 8488C).", "r²SCAN+rVV10 single point in our DFT code, with a search for lower electronic states, 20 runs (190 to 195 atoms): 252 to 575 s each on 16 vCPUs (AMD EPYC, Intel Xeon, Intel Xeon 6975P-C).", "search for low forms with the learned potential PET-MAD and D3(BJ), 8 runs (190 to 195 atoms): 3,217 to 8,924 s each on 16 vCPUs (AMD EPYC, Intel Xeon).", "rev-vdW-DF2 single point in our DFT code, with a search for lower electronic states, 5 runs (190 to 195 atoms): 109 to 279 s each on 16 vCPUs (AMD EPYC, Intel Xeon, Intel Xeon 6975P-C).", "RPBE single point in our DFT code, with a search for lower electronic states, 5 runs (190 to 195 atoms): 140 to 234 s each on 16 vCPUs (AMD EPYC, Intel Xeon, Intel Xeon 6975P-C).", "HSE06-D3(BJ) single point in our DFT code, with a search for lower electronic states (195 atoms): 31 s on one H200.", "ωB97M-V single point in our DFT code, with a search for lower electronic states (195 atoms): 111 s on one H200.", "HSE06-D3(BJ) single point in our DFT code, with a search for lower electronic states, 4 runs (190 to 195 atoms): 33 to 38 s each on one H100.", "ωB97M-V single point in our DFT code, with a search for lower electronic states, 4 runs (190 to 195 atoms): 108 to 123 s each on one H100.", "search for a molecule's low forms with the learned potential OrbMol-v2, 6 runs (2 to 5 atoms): 13 to 18 s each on 8 vCPUs (AMD EPYC, Intel Xeon).", "r²SCAN+rVV10 relaxation of a molecule in our DFT code, with the learned potential OrbMol-v2 choosing the steps, 6 runs (2 to 5 atoms): 10 to 37 s each on 16 vCPUs (AMD EPYC).", "r²SCAN+rVV10 single point of a molecule in our DFT code, with a search for lower electronic states, 6 runs (2 to 5 atoms): 32 to 86 s each on 8 vCPUs (AMD EPYC).", "rev-vdW-DF2 single point of a molecule in our DFT code, with a search for lower electronic states, 6 runs (2 to 5 atoms): 16 to 49 s each on 8 vCPUs (AMD EPYC).", "RPBE single point of a molecule in our DFT code, with a search for lower electronic states, 6 runs (2 to 5 atoms): 8 to 29 s each on 8 vCPUs (AMD EPYC).", "HSE06-D3(BJ) single point of a molecule in our DFT code, with a search for lower electronic states, 5 runs (2 to 5 atoms): 19 to 56 s each on 8 vCPUs (AMD EPYC).", "ωB97M-V single point of a molecule in our DFT code, with a search for lower electronic states, 4 runs (2 to 5 atoms): 66 to 215 s each on 8 vCPUs (AMD EPYC).", "a run of our DFT code that needed more memory (5 atoms): 81 s on 8 vCPUs (AMD EPYC).", "ωB97M-V single point of a molecule in our DFT code, with a search for lower electronic states (5 atoms): 18 s on one H200.", "HSE06-D3(BJ) single point of a molecule in our DFT code, with a search for lower electronic states (5 atoms): 11 s on one H200.", "ωB97M-V single point of a molecule in our DFT code, with a search for lower electronic states (5 atoms): 17 s on one H100.", "r²SCAN+rVV10 single point of the bulk crystal in our DFT code, with a search for lower electronic states (30 atoms): 32 s on 16 vCPUs (AMD EPYC).", "rev-vdW-DF2 single point of the bulk crystal in our DFT code, with a search for lower electronic states (30 atoms): 13 s on 16 vCPUs (AMD EPYC).", "RPBE single point of the bulk crystal in our DFT code, with a search for lower electronic states (30 atoms): 12 s on 16 vCPUs (AMD EPYC).", "HSE06-D3(BJ) single point of the bulk crystal in our DFT code, with a search for lower electronic states (30 atoms): 26 s on one H200.", "ωB97M-V single point of the bulk crystal in our DFT code, with a search for lower electronic states (30 atoms): 43 s on one H200."]}